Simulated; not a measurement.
{"formula": "MgZnBi", "space_group": "C2/m", "property": "plasma frequency and Fermi velocity", "method": {"name": "r²SCAN+rVV10", "program": "The DFT code and BoltzTraP2 26.3.1", "known_error": "In our tests on 28 metals, its plasma frequencies missed the measured ones by 13% in the median and were mostly too high, most of all in the magnets Fe and FeSn, at 1.7 and 2.6 times the measured."}, "notes": ["BoltzTraP2 interpolated the bands from 396 irreducible k-points. The sums over the Fermi surface are at 300 K, without spin–orbit coupling. The plasma frequency is Drude's, unscreened. All electrons are taken to have one mean free path λ, which isn't calculated. Correlations that make electrons heavier are left out."], "caution": "The crystal's structure or ground state is in some doubt; see the notes after the results.", "values": {"plasma_frequency_eV": 3.25, "rms_fermi_velocity_1e5_m_per_s": 7.11, "resistivity_times_mean_free_path_1e-16_ohm_m2": 35.8, "lowest_plasma_frequency_eV": 2.62, "highest_plasma_frequency_eV": 3.94, "resistivity_times_mean_free_path_along_best_axis_1e-16_ohm_m2": 25.9, "resistivity_times_mean_free_path_along_worst_axis_1e-16_ohm_m2": 51.3}, "structure": {"cell": {"a": 9.423, "b": 4.342, "c": 7.301, "beta": 86.26}, "sites": [["Mg", "4i", 0.138, 0, 0.3697], ["Zn", "4i", 0.5588, 0, 0.6402], ["Bi", "4i", 0.1645, 0, 0.818]], "relaxed_in": "r²SCAN+rVV10", "starting_structure": "a calculated one from the Alexandria database"}, "ground_state": {"method": "r²SCAN+rVV10", "program": "dft", "energy_above_hull_meV_per_atom": 131, "magnetic_order": "none"}, "notes_on_the_results": {"notes": ["The plasma frequency is 3.94 eV along a, 3.06 along b and 2.62 normal to the ab plane, with a root mean square of 3.25. On their own k-mesh, these sums have 0.20 states per eV and atom at the Fermi level.", "The resistivity times λ is 25.9 × 10⁻¹⁶ Ω m² along a, 38.9 along b and 51.3 normal to the ab plane, with a harmonic mean of 35.8.", "The remaining notes are on the crystal's structure and ground state.", "The crystal's relaxation moved far from the starting structure."]}, "run_times": {"this_property": ["r²SCAN+rVV10 single point with band energies, 3 runs (6 atoms, 360 k-points): from 5 s (bands at 164 k-points) to 13 s (bands at 396 k-points) on 16 vCPUs, summing to 24 s.", "BoltzTraP2, band interpolation and Boltzmann transport, 2 runs (6 atoms, 4 bands): 6 s (164 irreducible k-points) and 6 s (396 irreducible k-points) on 4 vCPUs (AMD EPYC).", "Together these used 7.2 vCPU-minutes."]}}